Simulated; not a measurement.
{"series": "Selective deposition: a molecule's loss from a layer of each inhibitor on hydroxylated monoclinic HfO₂(-111), with 2.3 terminal OH and 2.3 bridging OH per nm², by heat", "what_changes": "the inhibitor", "about": "These values are gathered from the members' own records, and the series may have further members that aren't given here. A pair of members is compared in the methods that have both. The methods disagree on it if two put it in opposite orders, each by more than any stated margin, and it's otherwise too close to tell if one is within that margin. Signs are counted likewise. A percentage is null where the mean size is within the margin. Agreement between methods doesn't show that they're right.", "quantities": [{"quantity": "the energy of the fastest reaction's top, from the reactants, in eV", "methods_and_checks": ["Each member is the first loss from one small, full layer, of a molecule from its better-held half (or of the nearest pairs, for a disulfide). A molecule's going back as it came is left out of the losses by heat. Which sorts were searched depends on what lies near those molecules, such as a proton of the face's, so a difference between members may be their packings' doing. A lower path, or another reaction altogether, may exist. Plane-wave PAW DFT on slabs in the DFT code. Learned potentials proposed the structures, r²SCAN+rVV10 converged them, and any other method is a single point on those. Energies have no zero-point terms. The fastest of the searched reactions is taken for each member, by transition-state theory at 250 °C and 10 Pa, so its sort can change along the series. No rate can exceed the gas's collisions with a site. A star marks what is bound to the surface, and an amorphous face is one small patch, whose sites may not be typical. A product can fall back until its by-product leaves, or until a further step uses it up, which is assumed to take a second. An H atom that splits off an arriving molecule on a metal is assumed not to return. This method's transition states missed our check against measurements: r²SCAN+rVV10 put 18 of 19, mostly of small molecules on silicon and metals, lower against the gas than experiments do, and was off by 0.38 eV on average (76% of their mean size, or 3.7 decades in a rate at 250 °C), and rev-vdW-DF2 by 0.30 eV (59%). A second check judged r²SCAN+rVV10's mean errors by pass marks that we fixed beforehand. Its measurements are mostly of small molecules, and its desorptions mostly of weakly bound ones, near 200 K. The 55 free-energy barriers to desorption from metals were 22% off, mostly too high, which passes, but is no better than guessing one value for all (rev-vdW-DF2 was 30% off, mostly too low, and misses). Without Au and Ag r²SCAN+rVV10's error is 32%, which would miss. The 31 on bare oxides and graphite were 18% off, which passes (rev-vdW-DF2 was 29% off, and misses). The 20 prefactors of desorption were 1.5 decades off, mostly too high, which only just passes, but is no better than guessing one value for all. The 16 free-energy barriers to a first reaction on metals were 26% off, mostly too low, which misses (rev-vdW-DF2 was 26% off, mostly too low, and misses). The 14 free-energy barriers to a layer's decomposition on metals were 51% off, mostly too high, which misses, and is no better than guessing one value for all (rev-vdW-DF2 was 50% off, and misses). The worst was four times too high, in a perfect layer that left its fragments no free site, and 3 more layers gave no value. The 10 chances that a precursor reacts at a collision were 4.2 decades off, too high in 8, which misses, and is no better than guessing one value for all (rev-vdW-DF2 was 4.0 decades off, too high in 8, and misses). About half of those references are our estimates from the dose that saturates a face, whereas the calculation is for its best site. The 12 chances that H₂ or CH₄ reacts at a collision with a metal were 1.6 decades off, too high in 12, which passes (rev-vdW-DF2 was 1.0 decades off, too high in 10, and passes). The 43 full layers' densities were 27% off, which misses. On metals the outcome was right for 42 of 43 molecules that react on heating, and 18 of 27 that leave whole, which misses. Another 5 of its slowest cases hadn't ended. No rate was checked for a precursor of Mo, Ru or Hf, on a native oxide, or for any precursor on a layer. These are calculated steps on ideal slabs, and no forecast of whether or where a film grows, even where the methods agree. A rule that we built on such steps called 22 of 50 published cases of selective deposition rightly (44%), where always saying “no selectivity” gets 25."], "members": [{"member": "BuSH [butanethiol]", "note": "C₄H₉S* + H* → BuSH. Its saddle is very loose, or another motion's. In r²SCAN+rVV10 its products lie 1.06 eV above that top, which can matter more to its rate. The step C₄H₉S* + H* → BuSH uses up a cell's 1 remaining acidic H, so by itself it can take at most 1 of its 5 molecules, and only thins the layer. The layer is crowded, in that its weakest molecule gains 0.5 eV less than a lone one in r²SCAN+rVV10. Any one molecule's loss can relieve that, so a fast loss may only thin the layer.", "r²SCAN+rVV10": 0.88, "rev-vdW-DF2": 0.78, "optB88-vdW": 0.75, "HSE06-D3(BJ)": 0.94, "ωB97M-V": 0.92}, {"member": "SiMe₃(NMe₂) [(dimethylamino)trimethylsilane]", "note": "C₃H₉OSi* + H* → C₃H₁₀OSi. In r²SCAN+rVV10 its products lie 0.99 eV above that top, which can matter more to its rate. The step C₃H₉OSi* + H* → C₃H₁₀OSi uses up a cell's 2 remaining acidic H, so by itself it can take at most 2 of its 4 molecules, and only thins the layer. The layer is crowded, in that its weakest molecule gains 0.4 eV less than a lone one in r²SCAN+rVV10. Any one molecule's loss can relieve that, so a fast loss may only thin the layer.", "r²SCAN+rVV10": 0.96, "rev-vdW-DF2": 0.89, "optB88-vdW": 0.93, "HSE06-D3(BJ)": 1.09, "ωB97M-V": 1.05}], "agreement": {"margin": 0.03, "all methods": {"on_each_member's_sign": {"agree": 2, "disagree": 0}, "on_each_pair's_order": {"agree": 1, "disagree": 0}}, "rev-vdW-DF2 against r²SCAN+rVV10": {"on_each_member's_sign": {"agree": 2, "disagree": 0}, "on_each_pair's_order": {"agree": 1, "disagree": 0}, "mean_difference": -0.085, "mean_absolute_difference_as_percent_of_the_mean_size": 9.2, "mean_absolute_difference_in_changes_between_members_as_percent_of_their_mean_size": 37.5}, "optB88-vdW against r²SCAN+rVV10": {"on_each_member's_sign": {"agree": 2, "disagree": 0}, "on_each_pair's_order": {"agree": 1, "disagree": 0}, "mean_difference": -0.08, "mean_absolute_difference_as_percent_of_the_mean_size": 8.7, "mean_absolute_difference_in_changes_between_members_as_percent_of_their_mean_size": 125.0}, "HSE06-D3(BJ) against r²SCAN+rVV10": {"on_each_member's_sign": {"agree": 2, "disagree": 0}, "on_each_pair's_order": {"agree": 1, "disagree": 0}, "mean_difference": 0.095, "mean_absolute_difference_as_percent_of_the_mean_size": 10.3, "mean_absolute_difference_in_changes_between_members_as_percent_of_their_mean_size": 87.5}, "ωB97M-V against r²SCAN+rVV10": {"on_each_member's_sign": {"agree": 2, "disagree": 0}, "on_each_pair's_order": {"agree": 1, "disagree": 0}, "mean_difference": 0.065, "mean_absolute_difference_as_percent_of_the_mean_size": 7.1, "mean_absolute_difference_in_changes_between_members_as_percent_of_their_mean_size": 62.5}}}, {"quantity": "the fastest reaction's effective free-energy barrier G at 250 °C, in eV, such that its rate for a site is (kT/h) exp(−G/kT)", "methods_and_checks": ["Each member is the first loss from one small, full layer, of a molecule from its better-held half (or of the nearest pairs, for a disulfide). A molecule's going back as it came is left out of the losses by heat. Which sorts were searched depends on what lies near those molecules, such as a proton of the face's, so a difference between members may be their packings' doing. A lower path, or another reaction altogether, may exist. Plane-wave PAW DFT on slabs in the DFT code. Learned potentials proposed the structures, r²SCAN+rVV10 converged them, and any other method is a single point on those. Energies have no zero-point terms. The fastest of the searched reactions is taken for each member, by transition-state theory at 250 °C and 10 Pa, so its sort can change along the series. No rate can exceed the gas's collisions with a site. A star marks what is bound to the surface, and an amorphous face is one small patch, whose sites may not be typical. A product can fall back until its by-product leaves, or until a further step uses it up, which is assumed to take a second. An H atom that splits off an arriving molecule on a metal is assumed not to return. This method's transition states missed our check against measurements: r²SCAN+rVV10 put 18 of 19, mostly of small molecules on silicon and metals, lower against the gas than experiments do, and was off by 0.38 eV on average (76% of their mean size, or 3.7 decades in a rate at 250 °C), and rev-vdW-DF2 by 0.30 eV (59%). A second check judged r²SCAN+rVV10's mean errors by pass marks that we fixed beforehand. Its measurements are mostly of small molecules, and its desorptions mostly of weakly bound ones, near 200 K. The 55 free-energy barriers to desorption from metals were 22% off, mostly too high, which passes, but is no better than guessing one value for all (rev-vdW-DF2 was 30% off, mostly too low, and misses). Without Au and Ag r²SCAN+rVV10's error is 32%, which would miss. The 31 on bare oxides and graphite were 18% off, which passes (rev-vdW-DF2 was 29% off, and misses). The 20 prefactors of desorption were 1.5 decades off, mostly too high, which only just passes, but is no better than guessing one value for all. The 16 free-energy barriers to a first reaction on metals were 26% off, mostly too low, which misses (rev-vdW-DF2 was 26% off, mostly too low, and misses). The 14 free-energy barriers to a layer's decomposition on metals were 51% off, mostly too high, which misses, and is no better than guessing one value for all (rev-vdW-DF2 was 50% off, and misses). The worst was four times too high, in a perfect layer that left its fragments no free site, and 3 more layers gave no value. The 10 chances that a precursor reacts at a collision were 4.2 decades off, too high in 8, which misses, and is no better than guessing one value for all (rev-vdW-DF2 was 4.0 decades off, too high in 8, and misses). About half of those references are our estimates from the dose that saturates a face, whereas the calculation is for its best site. The 12 chances that H₂ or CH₄ reacts at a collision with a metal were 1.6 decades off, too high in 12, which passes (rev-vdW-DF2 was 1.0 decades off, too high in 10, and passes). The 43 full layers' densities were 27% off, which misses. On metals the outcome was right for 42 of 43 molecules that react on heating, and 18 of 27 that leave whole, which misses. Another 5 of its slowest cases hadn't ended. No rate was checked for a precursor of Mo, Ru or Hf, on a native oxide, or for any precursor on a layer. These are calculated steps on ideal slabs, and no forecast of whether or where a film grows, even where the methods agree. A rule that we built on such steps called 22 of 50 published cases of selective deposition rightly (44%), where always saying “no selectivity” gets 25."], "members": [{"member": "BuSH [butanethiol]", "note": "C₄H₉S* + H* → BuSH. Its saddle is very loose, or another motion's. In r²SCAN+rVV10 its products lie 1.06 eV above that top, which can matter more to its rate. In r²SCAN+rVV10 that rate is 10^1.1 s⁻¹. The step C₄H₉S* + H* → BuSH uses up a cell's 1 remaining acidic H, so by itself it can take at most 1 of its 5 molecules, and only thins the layer. The layer is crowded, in that its weakest molecule gains 0.5 eV less than a lone one in r²SCAN+rVV10. Any one molecule's loss can relieve that, so a fast loss may only thin the layer.", "r²SCAN+rVV10": 1.24, "rev-vdW-DF2": 1.0, "optB88-vdW": 1.23, "HSE06-D3(BJ)": 1.43, "ωB97M-V": 1.37}, {"member": "SiMe₃(NMe₂) [(dimethylamino)trimethylsilane]", "note": "C₃H₉OSi* + H* → C₃H₁₀OSi. In r²SCAN+rVV10 its products lie 0.99 eV above that top, which can matter more to its rate. In r²SCAN+rVV10 that rate is 10^1.3 s⁻¹. The step C₃H₉OSi* + H* → C₃H₁₀OSi uses up a cell's 2 remaining acidic H, so by itself it can take at most 2 of its 4 molecules, and only thins the layer. The layer is crowded, in that its weakest molecule gains 0.4 eV less than a lone one in r²SCAN+rVV10. Any one molecule's loss can relieve that, so a fast loss may only thin the layer.", "r²SCAN+rVV10": 1.22, "rev-vdW-DF2": 0.93, "optB88-vdW": 1.22, "HSE06-D3(BJ)": 1.36, "ωB97M-V": 1.36}], "agreement": {"margin": 0.05, "all methods": {"on_each_member's_sign": {"agree": 2, "disagree": 0}, "on_each_pair's_order": {"agree": 0, "disagree": 0, "too_close_to_tell": 1}}, "rev-vdW-DF2 against r²SCAN+rVV10": {"on_each_member's_sign": {"agree": 2, "disagree": 0}, "on_each_pair's_order": {"agree": 0, "disagree": 0, "too_close_to_tell": 1}, "mean_difference": -0.265, "mean_absolute_difference_as_percent_of_the_mean_size": 21.5, "mean_absolute_difference_in_changes_between_members_as_percent_of_their_mean_size": null}, "optB88-vdW against r²SCAN+rVV10": {"on_each_member's_sign": {"agree": 2, "disagree": 0}, "on_each_pair's_order": {"agree": 0, "disagree": 0, "too_close_to_tell": 1}, "mean_difference": -0.005, "mean_absolute_difference_as_percent_of_the_mean_size": 0.4, "mean_absolute_difference_in_changes_between_members_as_percent_of_their_mean_size": null}, "HSE06-D3(BJ) against r²SCAN+rVV10": {"on_each_member's_sign": {"agree": 2, "disagree": 0}, "on_each_pair's_order": {"agree": 0, "disagree": 0, "too_close_to_tell": 1}, "mean_difference": 0.165, "mean_absolute_difference_as_percent_of_the_mean_size": 13.4, "mean_absolute_difference_in_changes_between_members_as_percent_of_their_mean_size": null}, "ωB97M-V against r²SCAN+rVV10": {"on_each_member's_sign": {"agree": 2, "disagree": 0}, "on_each_pair's_order": {"agree": 0, "disagree": 0, "too_close_to_tell": 1}, "mean_difference": 0.135, "mean_absolute_difference_as_percent_of_the_mean_size": 11.0, "mean_absolute_difference_in_changes_between_members_as_percent_of_their_mean_size": null}}}]}